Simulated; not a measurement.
{"formula": "SrRh2Sb2", "space_group": "P4/nmm", "property": "magnetic ground state among collinear orders", "method": {"name": "r²SCAN", "program": "dft", "known_error": "On metals with no moment on V to Ni or in an f shell in our tests, it told rightly whether a magnet has a net moment or is an antiferromagnet in 4 of 7, gave moments to 7 of 18 that have no magnetic order, and made weak magnets' moments several times too large. Its competing phases and elements may have used any of our builds. Put on one zero, their energies agreed within 0.13 meV per atom in nine of ten, but about one magnetic run in fifty ended in another state."}, "notes": ["The moments are spins alone, and a site's is that within a sphere whose radius is about 0.4 of its atom's shortest bond.", "A label such as Rh1 counts that element's sites, in the structure's order."], "caution": "Some of these results are doubtful; see the notes after them.", "values": {"magnetic_order": "antiferromagnetic", "kind_of_order_is_decided_in_this_method": false, "net_moment_μB_per_formula_unit": 0.0, "site_moments_μB": {"Rh1": [0.31, -0.31]}, "list_of_orders": [{"order": "the ground state's order (spins opposed in all of the Rh1–Rh1 pairs at 10.51 Å)", "energy_meV_per_magnetic_atom": -1.5}, {"order": "parallel spins", "energy_meV_per_magnetic_atom": 0}, {"order": "no moments", "energy_meV_per_magnetic_atom": 8.7}]}, "structure": {"origin_choice": 2, "cell": {"a": 4.579, "c": 10.55}, "sites": [["Sr", "2c", 0.25, 0.25, 0.2489], ["Rh", "2a", 0.75, 0.25, 0], ["Rh", "2c", 0.25, 0.25, 0.6225], ["Sb", "2b", 0.75, 0.25, 0.5], ["Sb", "2c", 0.25, 0.25, 0.8724]], "relaxed_in": "r²SCAN", "starting_structure": "a calculated one, made by putting other elements into a structure from the Materials Project or the Crystallography Open Database and relaxing it with the learned potential PET-OMat"}, "ground_state": {"method": "r²SCAN", "program": "dft", "energy_above_hull_meV_per_atom": 0}, "notes_on_the_results": {"notes": ["By their coarse meshes of k-points, the list's energies can be several meV off.", "The magnetic order is undecided, since the lowest states are too close to rank with confidence. One of them has a net moment of 0.3 μB per formula unit, and the values are for another. Spins are parallel out to 10.24 Å, and opposed in all of the Rh1–Rh1 pairs at 10.55 Å and in all at 11.04 Å. The spins form alternating (001) layers, 10.6 Å apart. DFT often gives a metal weak moments that the real one lacks, so this one's may not be real.", "This is the lowest state found from nine collinear starts. The list's distances and energies, per magnetic atom, are from rougher runs with fewer k-points, on the structure relaxed from parallel spins. With the two compared states relaxed and with the full k-points, this state lies 0.7 meV per magnetic atom below parallel spins. The atoms that count as magnetic here are half of the Rh.", "Its bands and formation energy have no values with spin–orbit coupling, since the further runs for that didn't find the crystal's magnetic state again.", "The ground state leaves out spin–orbit coupling, which is strong on Rh, and can change or remove the moments, and with them the order and any gap."]}}